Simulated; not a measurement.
{"property": "migration barrier of a dopant or an impurity", "host": "CdTe", "host_structure": "zinc-blende", "guest": "V", "defect": "interstitial V", "charge": 2, "unpaired_electrons": 3, "choice_of_charge": "A rough first look in r²SCAN tried the charges +4, +3, +2, +1 and 0, and set aside +4, for which it had no lowest form that held its carriers. This one was taken as the lowest of the rest over part of the gap. It needn't be the stable one at a given Fermi level.", "definition": "The highest point of the lowest path that was found on which the guest can travel without end in at least one direction, counted from the defect's lowest form (a form is a relaxed local minimum), at a fixed charge and spin. As for diffusion in equilibrium, the path needn't pass through that form, though a guest that starts there has to get out of it first. The guest may take a host atom's site while that atom stays beside it (within 3.3 Å for the lowest form, unless the path has a lower one, and about 4.7 Å on the way, or 0.3 Å more in the larger cell). It leaves out the energy to form the defect, and any trapping at others.", "method": "Plane-wave PAW DFT in our DFT code, on the host's r²SCAN lattice, with the supercell fixed and all atoms free. Forms were relaxed from many starts and joined by climbing-image elastic bands, in r²SCAN at 420 eV, in 64 sites with 2×2×2 k-points. The search then went on from its low forms and hops in 128 sites with one mean-value k-point. In all it took 58 relaxations and 18 bands in r²SCAN. r²SCAN's barrier is from single points on the deciding structures, at 520 eV with 2×2×2 k-points. HSE06's adds to each of those the change from r²SCAN to HSE06 in the 64-site cell, where both relaxed the forms and the bands. HSE06 had no search of its own. The number of unpaired electrons was held, and a path on which it changes could be lower. A charged cell has a uniform background, and no correction, which would nearly cancel in a barrier. There is no zero-point, thermal, spin–orbit or added dispersion term.", "known_errors": "Against measured barriers of interstitials, r²SCAN missed 13 in covalent semiconductors, mostly silicon, by 0.11 eV on average (at worst 0.75 too low); 5 of H, Li and He in TiO₂, SnO₂ and In₂O₃ by 0.42 eV on average (at worst 1.15 too low); and 10 loosely measured ones, most in nitrides, by 0.43 eV on average (at worst 1.15 too low). HSE06 did about as well. None was of a halogen or in HfO₂, ZrO₂ or Al₂O₃, and a measured barrier can include trapping or be along a harder direction. The search can miss a lower form or path. A second one, with other random starts and twice the effort, moved 3 of 97 barriers by over 0.1 eV. VASP, on the same structures, came within 0.02 eV of 18 r²SCAN barriers of closed-shell defects in hosts with a gap, on average, and 0.11 at worst.", "doubts": ["Some of these results are doubtful; see the notes after them."], "migration_barrier_eV": {"r2SCAN": 0.81, "HSE06": null}, "r2SCAN_barrier_is_for_travel": "in all three dimensions", "why_null": {"HSE06": "The runs for its lowest form or its highest saddle gave no result."}, "directions": {"about": "These are r²SCAN's as relaxed, and those by extent count from form A. Directions and planes are in the conventional cell, and stand for their equivalents, which together may span more dimensions than one path does. All but the lowest had a lighter search, and so are upper bounds.", "r2SCAN_barriers_by_extent_of_travel_eV": {"in all three dimensions": 0.83}}, "path": {"about": "Structures and energies here are r²SCAN's as relaxed, before the final single points, and energies count from form A. A letter stands for all of a form's copies by symmetry, and a hop may be taken either way. Up to five of the lowest forms are listed, with those on the path. Other atoms than those named may lie well off their sites.", "forms": {"A": {"r2SCAN_energy_eV": 0.0, "is": "V between the sites. Nearest to the guest are 6 Te at 3.12 to 3.13 Å and 4 Cd at 3.14 Å."}, "B": {"r2SCAN_energy_eV": 0.15, "is": "V between the sites. Nearest to the guest are 4 Te at 2.77 to 2.81 Å and 4 Cd at 3.36 to 3.47 Å."}, "C": {"r2SCAN_energy_eV": 0.51, "is": "V on a site of Cd, with a displaced Cd atom 2.9 Å from it. Nearest to the guest are 4 Te at 2.73 to 2.75 Å and 1 Cd at 2.92 Å."}}, "hops": [{"hop": 1, "between": ["A", "B"], "largest_moves": "V by 2.8 Å", "r2SCAN_energies_along_it_eV": [0.0, 0.17, 0.64, 0.83, 0.56, 0.18, 0.18], "is_the_highest": true, "its_moments_or_occupations_change_on_the_way": true}], "a_sequence_of_hops_that_repeats": [1, 1], "at_the_highest_saddle": "Nearest to the guest are 3 Te at 2.70 Å and 3 Cd at 3.05 to 3.06 Å."}, "r2SCAN_as_relaxed_by_sites_in_the_supercell_eV": {"64": 0.84, "128": 0.83, "64, for the larger cell's form and saddle": 0.83}, "structures": {"about": "The cells are the host's r²SCAN ones. The atoms are those within 4.5 Å of the guest, in Å from it, as r²SCAN relaxed them. The saddle needn't lie beside the lowest form.", "space_group": "F-43m (216)", "conventional_cell_ang": [[6.557, 0.0, 0.0], [0.0, 6.557, 0.0], [0.0, 0.0, 6.557]], "supercell_ang": [[0.0, 13.115, 13.115], [13.115, 0.0, 13.115], [13.115, 13.115, 0.0]], "lowest_form": ["V 0.00 0.00 0.00", "Te 0.00 3.12 0.00", "Te 0.00 0.00 3.13", "Te 0.00 -3.13 0.00", "Te 0.00 -0.01 -3.13", "Te -3.13 0.00 0.00", "Te 3.13 0.00 0.00", "Cd -1.81 1.81 1.81", "Cd 1.82 1.81 -1.81", "Cd -1.81 -1.82 -1.81", "Cd 1.82 -1.81 1.81"], "highest_saddle": ["V 0.00 0.00 0.00", "Te 2.34 0.96 0.95", "Te -0.95 -2.34 0.95", "Te -0.95 0.96 -2.34", "Cd -2.86 -0.75 -0.75", "Cd 0.76 -0.74 2.87", "Cd 0.76 2.87 -0.75", "Te 2.32 -2.32 -2.32", "Cd 0.73 -0.72 -4.03", "Cd 0.73 -4.03 -0.72", "Cd 4.03 -0.72 -0.72", "Cd -2.58 2.58 2.58", "Te -0.97 0.96 4.26", "Te -0.97 4.26 0.96", "Te -4.26 0.96 0.96"]}, "notes_on_the_results": {"doubts": ["The search reached its limit of time before it had tried every likely hop, so a lower path is likelier than usual.", "By the program's test, r²SCAN's top is a crossing of two electronic states, and not a smooth saddle."]}, "warnings_in_any_run_including_those_set_aside": {"cutoff_below_recommended": "The cutoff of 420 eV is below the recommended 500 eV.", "changed_orbitals": "An atom's p, d or f electrons moved to other orbitals or atoms between two SCF runs.", "neb_electronic_states": "The barrier may be based on energies from two different electronic states.", "band_order_not_read": "Two electronic states cross at the path's highest point.", "neb_end_point": "The last end point has a residual force of 0.0552 eV/Å, so the barrier from this end point is underestimated."}, "run_times": ["a first look at one charge, with several r²SCAN relaxations side by side, in our DFT code (65 atoms): 5,126 s on 16 vCPUs (AMD EPYC).", "a stretch of the search, which is many r²SCAN relaxations and elastic bands, in our DFT code, 6 runs (65 to 129 atoms): 5,481 to 8,070 s each on 32 vCPUs (AMD EPYC).", "r²SCAN single point, in our DFT code, 4 runs (65 atoms): 171 to 526 s each on 16 vCPUs (AMD EPYC).", "r²SCAN single point, at the higher cutoff and on the finer mesh, in our DFT code, 3 runs (129 atoms): 644 to 981 s each on 16 vCPUs (AMD EPYC).", "r²SCAN single point, at the higher cutoff and on the finer mesh, in our DFT code, 2 runs (129 atoms): 610 to 968 s each on 32 vCPUs (AMD EPYC).", "relaxations in r²SCAN and then in HSE06, in our DFT code, 3 runs (65 atoms): 739 to 2,008 s each on 32 vCPUs (AMD EPYC, Intel Xeon).", "elastic bands in r²SCAN and then in HSE06, with their ends' relaxations, in our DFT code (65 atoms): 2,793 s on 32 vCPUs (AMD EPYC)."]}